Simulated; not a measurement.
{"molecule": "SeCl(OEt)", "what": "The cross section and rate for the ionisation of chloro(ethoxo)selenium by electrons, with its polarisability, in the gas", "formula": "C2H5ClOSe", "ligands": {"OEt": "ethoxo"}, "about": "Each species is calculated as one molecule in vacuum, in its lowest form found. Molecules are chosen to fill series, and some have never been made.", "series": ["The ions of MCl(OEt), in the gas", "The ions of Se(OEt)X, in the gas", "The ions of SeClX, in the gas", "The ions of SeCl₂₋ₙ(OEt)ₙ, in the gas"], "method": {"structure": "The lowest form found of the neutral, a singlet, from starts that the learned potential OrbMol-v2 proposed. It was relaxed in ωB97X-D3(BJ), in PySCF.", "cross_section": "The binary-encounter-Bethe (BEB) model of Kim and Rudd (Phys. Rev. A 50, 3954), a formula with no fitted constant, on the binding and kinetic energies of Hartree–Fock orbitals from PySCF 2.15.1. Those are in def2-TZVP. The level with the largest share (94%) of the orbital that ωB97X-D3(BJ)'s ion lacks is moved to ωB97M-V's vertical ionisation energy, as is any that lies above that, and the others keep Hartree–Fock's energies, which are often too deep. The rates depend strongly on those levels, so they're rougher than the peak. It's the total over all the ions that a collision gives, but leaves out excitation followed by autoionisation. Orbitals of like energies are listed together. Atoms beyond Ne have that basis uncontracted, and SBKJC core potentials, after Huo and Kim (Chem. Phys. Lett. 319, 576). Ionisation from those cores is left out.", "on_G₀W₀'s_levels": "The same sum, on ωB97X-D3(BJ)'s orbitals in that basis, with their binding energies from PySCF's G₀W₀ (density-fitted, by analytic continuation), and with no level moved. Each estimates a band of the photoelectron spectrum, without spin–orbit coupling, though beyond about 20 eV a real band often breaks up into satellites. Levels that DFT puts deeper than 40 eV only keep DFT's energies, and are marked so. A level's make-up is Löwdin's, in the free atoms' orbitals.", "dipole_and_polarisability": "ωB97M-V without its VV10 term, in PySCF, with all electrons in x2c-TZVPPall and diffuse functions. The polarisability is the electronic part alone, from the dipole in small static fields."}, "checks_against_measurements": ["On 13 measured peak cross sections of main-group molecules (etchants, CO2 and halides of Si, Ga, Ge and Sn), BEB on Hartree–Fock's levels is off by a mean of 1.54 Å² (20.6%), and it misses the limits that were set beforehand (20% in values, 50% in their differences, and 85% of those with the right sign). Its mean signed error is -9.8%, and its largest is 3.71 Å². Its differences between related molecules are 38% off, and 10 of the 11 that are clearly not zero have the right sign. On those 13, BEB on G₀W₀'s levels is off by 22.7%, and misses the limits too. On 7 more (alcohols, oxides of nitrogen and C2H2), which are too few to judge, the two are off by 12.5% and 20.6%, or 16.1% and 19.5% with a rough value for SiMe4.", "The rates, and the cross sections away from the peak, aren't checked.", "On 240 measured photoelectron bands up to 20 eV, of 50 small closed-shell molecules with no metal (matched in order), G₀W₀ is off by a mean of 0.24 eV (1.6%) and at most 1.0 eV, which passes the limit of 3% that was set beforehand. On 58 measured first bands of closed shells, many with heavy atoms, G₀W₀ is off by a mean of 0.15 eV (1.3%) and at most 0.5 eV, which passes the limit of 3% that was set beforehand. Radicals' aren't checked.", "On 16 measured polarisabilities (of hydrides, halides, three metallocenes and OsO4), ωB97M-V is off by a mean of 0.31 Å³ (3.6%), which passes the limit of 6% that was set beforehand, as do its trends. It had no case like this one, so this counts as unchecked."], "vertical_ionisation_energy_eV": {"ωB97M-V": 8.91, "PBE0-D3(BJ)": 8.78, "r²SCAN-D4": 8.66, "B2GP-PLYP-D3(BJ)": 8.83, "CCSD(T)": 8.92}, "Hartree–Fock_orbitals_[binding_eV,kinetic_eV,electrons]": [[9.4, 23.0, 2, "moved to the ionisation energy"], [12.5, 37.2, 4], [13.4, 23.5, 2], [13.6, 34.2, 2], [13.9, 29.9, 2], [14.9, 30.2, 2], [15.4, 32.8, 2], [16.5, 43.1, 2], [17.7, 35.4, 2], [18.3, 32.2, 2], [22.8, 36.0, 2], [24.3, 27.6, 2], [28.1, 36.9, 2], [30.3, 15.1, 2], [37.6, 65.7, 2], [306.4, 435.9, 4], [560.5, 794.5, 2]], "BEB_cross_section_Å²": {"10 eV": 0.232, "12 eV": 0.657, "15 eV": 1.83, "20 eV": 4.73, "30 eV": 8.99, "50 eV": 12.6, "70 eV": 13.4, "100 eV": 13.0, "200 eV": 10.3, "500 eV": 6.04, "1000 eV": 3.65}, "its_peak": {"eV": 74, "Å²": 13.4}, "BEB_rate_coefficient_for_Maxwellian_electrons_m³_per_s": {"kT = 2 eV": {"value": 3.8e-16, "with_the_methods'_highest_and_lowest_ionisation_energies": [3.7e-16, 4.3e-16]}, "kT = 3 eV": {"value": 2.8e-15, "with_the_methods'_highest_and_lowest_ionisation_energies": [2.8e-15, 3e-15]}, "kT = 5 eV": {"value": 1.7e-14, "with_the_methods'_highest_and_lowest_ionisation_energies": [1.7e-14, 1.8e-14]}, "kT = 10 eV": {"value": 9.1e-14, "with_the_methods'_highest_and_lowest_ionisation_energies": [9.1e-14, 9.3e-14]}}, "on_G₀W₀'s_levels": {"G₀W₀_levels_[binding_eV,kinetic_eV,electrons,make-up]": [[9.0, 24.5, 2, "73% Se 4p"], [11.2, 49.8, 2, "55% O 2p"], [11.7, 32.4, 2, "69% Cl 3p"], [12.4, 27.5, 2, "72% Cl 3p"], [12.7, 34.3, 2, "32% C 2p, 25% Cl 3p"], [13.3, 29.0, 2, "35% C 2p, 27% H 1s"], [14.2, 29.9, 4, "35% C 2p, 24% H 1s"], [15.0, 41.9, 2, "41% C 2p, 37% O 2p"], [16.7, 33.0, 4, "39% C 2p, 24% O 2p"], [20.5, 38.3, 2, "28% H 1s, 26% C 2s"], [21.7, 28.2, 2, "40% Se 4s"], [24.6, 36.6, 2, "45% C 2s, 21% H 1s"], [25.9, 16.1, 2, "67% Cl 3s"], [31.8, 64.4, 2, "63% O 2s"], [280.4, 435.5, 4, "99% C 1s", "DFT's"], [524.1, 793.9, 2, "100% O 1s", "DFT's"]], "BEB_cross_section_Å²": {"10 eV": 0.209, "12 eV": 0.701, "15 eV": 2.32, "20 eV": 5.67, "30 eV": 10.4, "50 eV": 14.3, "70 eV": 15.0, "100 eV": 14.5, "200 eV": 11.4, "500 eV": 6.62, "1000 eV": 3.99}, "its_peak": {"eV": 72, "Å²": 15.0}, "BEB_rate_coefficient_for_Maxwellian_electrons_m³_per_s": {"kT = 2 eV": 4.3e-16, "kT = 3 eV": 3.3e-15, "kT = 5 eV": 2.1e-14, "kT = 10 eV": 1.1e-13}, "agreement": "Its first level, at 8.97 eV, is 1% above ωB97M-V's vertical ionisation energy. Its peak is 12% above that on Hartree–Fock's levels, and its rate at kT = 3 eV is 18% above theirs."}, "in_ωB97M-V": {"dipole_moment_D": 1.98, "mean_polarisability_Å³": 11.0}, "atoms_in_ωB97X-D3(BJ)_Å": "Se 0.000 0.000 0.000; Cl -0.118 0.837 -1.990; C 0.623 3.451 1.980; C 0.964 2.303 1.054; O -0.197 1.456 0.966; H 1.482 4.121 2.069; H -0.223 4.019 1.589; H 0.366 3.081 2.974; H 1.809 1.718 1.431; H 1.213 2.665 0.052", "run_times": ["ωB97X-D3(BJ) relaxations of a neutral species, with its vibrations, and its single points in four functionals and with spin–orbit coupling, and its ions at that structure, its Hartree–Fock orbitals and its dipole in small fields, in PySCF (10 atoms): 715 s on 4 vCPUs (AMD EPYC).", "ωB97X-D3(BJ) single points of a neutral and its cation, with the neutral's Hartree–Fock orbitals and G0W0 levels, in PySCF (10 atoms): 88 s on 4 vCPUs (AMD EPYC)."]}